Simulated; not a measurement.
{"formula": "CoIr5Ga6", "space_group": "Cmmm", "property": "electric field gradients and quadrupole couplings", "method": {"name": "r²SCAN", "program": "dft", "known_error": "These runs use the DFT code's usual PAW data, as the ground state did."}, "notes": ["The gradients are for atoms at rest. Vzz is the tensor's principal value of largest size. A coupling is the size of eQVzz/h, for the isotope's tabulated quadrupole moment Q (Stone, IAEA, INDC(NDS)-0833, 2021). A site's number counts its element's sites in the structure's order.", "Spin–orbit coupling is left out, which can move the gradients at and beside Ir. In our tests it moved some heavy elements' by next to nothing, and Bi's in Bi₂Se₃ by over half.", "The gradients are those of the magnetic state, whose order, uneven filling of the orbitals or slight distortion can give a site a gradient or an asymmetry that the structure's symmetry forbids. Where it makes a site's atoms differ, the largest is given. An NQR line leaves out the hyperfine field of that order, which would split it.", "The remaining notes are on the crystal's structure and ground state.", "r²SCAN puts the magnetic metals Cr, Fe and Co too low in energy beside many of their compounds, so one that has been made can seem unstable, most of all where that element is among its competing phases.", "r²SCAN can give a metal moments that are too large, or that the real one lacks, and can choose the wrong order."], "caution": "Some of these results are doubtful; see the notes after them.", "values": {"sites": {"Co": {"Vzz_1e21_V_per_m2": -0.59, "asymmetry": 0.82, "isotope": "59Co", "quadrupole_coupling_size_MHz": 5.96, "highest_NQR_line_MHz": 1.19}, "Ir1": {"Vzz_1e21_V_per_m2": -4.4, "asymmetry": 0.14, "Vzz_axis": "along c", "isotope": "191Ir", "quadrupole_coupling_size_MHz": 86.7, "highest_NQR_line_MHz": 43.5}, "Ir2": {"Vzz_1e21_V_per_m2": 1.52, "asymmetry": 0.1, "Vzz_axis": "along c", "isotope": "191Ir", "quadrupole_coupling_size_MHz": 30.0, "highest_NQR_line_MHz": 15.0}, "Ir3": {"Vzz_1e21_V_per_m2": -1.86, "asymmetry": 0.11, "Vzz_axis": "along c", "isotope": "191Ir", "quadrupole_coupling_size_MHz": 36.7, "highest_NQR_line_MHz": 18.4}, "Ga1": {"Vzz_1e21_V_per_m2": -2.16, "asymmetry": 0.85, "isotope": "69Ga", "quadrupole_coupling_size_MHz": 8.94, "highest_NQR_line_MHz": 4.97}, "Ga2": {"Vzz_1e21_V_per_m2": 1.83, "asymmetry": 0.21, "isotope": "69Ga", "quadrupole_coupling_size_MHz": 7.55, "highest_NQR_line_MHz": 3.8}}}, "structure": {"cell": {"a": 4.265, "b": 12.803, "c": 5.97}, "sites": [["Co", "2a", 0, 0, 0], ["Ir", "2d", 0, 0, 0.5], ["Ir", "4i", 0, 0.3338, 0], ["Ir", "4j", 0, 0.3321, 0.5], ["Ga", "4l", 0, 0.5, 0.2411], ["Ga", "8n", 0, 0.163, 0.2445]], "relaxed_in": "r²SCAN", "starting_structure": "a calculated one from the Alexandria database"}, "ground_state": {"method": "r²SCAN", "program": "dft", "energy_above_hull_meV_per_atom": 25, "magnetic_order": "ferromagnetic", "kind_of_order_is_decided_in_this_method": false}, "notes_on_the_results": {"notes": ["At Ir1, a coarser mesh of k-points changes the gradient by 8%.", "By Löwdin's projections in the DFT code, Ir1's d orbitals hold 8.16 electrons, and dxy + dx²−y² − (dxz + dyz)/2 − dz² is −0.01, with z along the axis of Vzz; Ir2's d orbitals hold 8.16 electrons, and dxy + dx²−y² − (dxz + dyz)/2 − dz² is +0.02, with z along the axis of Vzz; Ir3's d orbitals hold 8.12 electrons, and dxy + dx²−y² − (dxz + dyz)/2 − dz² is 0.00, with z along the axis of Vzz. These counts move charge from anions to cations, so they compare only between sites with like neighbours, and to about 0.03 electron. A positive imbalance makes Vzz more positive, but uneven p orbitals, which aren't counted, often outweigh it.", "The gradient at Ir1, Ir2 and Ir3 is less sure than the known error says.", "At Co, Ga1 and Ga2, a coarser mesh of k-points may change the gradient by up to a quarter, or by 0.04 × 10²¹ V/m² where it is small.", "Where the asymmetry is near 1, Vzz's sign and axis say little.", "The remaining notes are on the crystal's structure and ground state.", "The magnetic order is undecided, since the lowest states are too close to rank with confidence."]}, "run_times": {"this_property": ["r²SCAN single point with electric field gradients (12 atoms, 1,152 k-points, spin-polarised): 2.8 min on 16 vCPUs (Intel Xeon).", "r²SCAN single point with electric field gradients on a coarser k-mesh as a check (12 atoms, 540 k-points, spin-polarised): 2.2 min on 4 vCPUs (Intel Xeon).", "r²SCAN single point (12 atoms, 560 k-points, spin-polarised): 52 s on 16 vCPUs (AMD EPYC).", "Together these used 68 vCPU-minutes."]}}